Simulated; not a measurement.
{"step": "Al(CH3CH(CH2)CH3)2(Me-amd)* → Al(CH3CH(CH2)CH3)(Me-amd)* + CH3CH(CH2)CH3*", "abbreviations": {"CH3CH(CH2)CH3": "isobutyl, C4H9", "Me-amd": "N,N'-dimethylacetamidinate, C4H9N2"}, "face": "RhAl(110)", "about": "Part of a network of reactions for the thermal atomic layer deposition of RhAl on itself. The slab was cut from the crystal at rev-vdW-DF2's lattice (a = 2.990 Å), and is 6.4 Å thick, with its lowest 50% of atoms held and Al and Rh outermost. In rev-vdW-DF2 it had the lowest surface energy of 8 endings of 5 low-index faces that aren't polar, each in its smallest cell, at chemical potentials midway between those of the film's equilibria with its two neighbouring solids. In rev-vdW-DF2's tests of this slab with Cl, CO and an adatom, a finer k-mesh than the energies' moved an energy of adsorption by up to 0.04 eV (2.3%), a wider cell (where the site was the same) by 0.009 eV (0.5%), and more held layers by 0.06 eV (3.7%), where the percentages are of those energies' mean size.", "method": "Plane-wave PAW DFT in our DFT code. rev-vdW-DF2 made the structures and vibrations, from starts that learned potentials proposed, and r²SCAN+rVV10, optB88-vdW and RPBE are single points on those structures. optB88-vdW is close kin to rev-vdW-DF2, so their agreement shows little, and RPBE has no dispersion, so it binds large fragments too weakly. A star marks what is adsorbed. Each fragment is alone in its cell on a clean face, where a film that grows is crowded and rough. Energies are electronic, with no zero-point energy unless they say so. The slab is Al56Rh56, with its lowest 56 atoms held, in a cell of 1.77 nm² by 27.5 Å, with a dipole correction. Its k-mesh is 2×2 shifted for structures and 2×2 shifted for energies, which are extrapolated from a Gaussian smearing of 0.2 eV. Each energy had a search for lower electronic states. rev-vdW-DF2's also tested for a magnet, and the other methods have spin only where it found one. Wavenumbers are with the slab held still, so by the reduced mass the stretch of a bond to one of its atoms is too low, by up to about half where that atom is much the lighter. Reactants and products are each at their lowest found, and apart, from runs that aren't among those timed here. Free molecules and solids were relaxed in rev-vdW-DF2 too, in cells and meshes of their own, and each method has one cutoff for them and the slab. Atoms count as bonded within 1.22 times the sum of their covalent radii plus 0.1 Å, and hollows of different stacking aren't told apart.", "search": "The learned potential PET-MAD began 18 scans and 40 guesses with the bonds half made, and refined the lowest, which it also tried at 24 other places. Another learned potential climbed from 32 copies of the lowest tops. DFT tried 3 of the lowest paths, and a lower one may exist. Moves between sites and conformers are taken to be faster than the step. One calculator jumped between all these structures, which is the likely cause of any warning on its trajectory's energy.", "known_errors": ["Against 15 barriers of small molecules on Ru, Rh, Ir and NiAl, derived from measurements (three are those of functionals that match molecular beams, one of them RPBE), the mean absolute error was 0.41 eV (46% of the mean size) in rev-vdW-DF2, 0.50 (55%) in r²SCAN+rVV10, 0.35 (39%) in optB88-vdW and 0.16 (18%) in RPBE. On average rev-vdW-DF2 put the 7 from the gas 0.56 eV (77%) too low, the 5 splittings on the surface 0.29 eV (31%) too low and the 3 recombinations 0.28 eV (22%) too high. In rev-vdW-DF2, 29 differences between them of over 0.2 eV (0.87 on average) were 58% off, and 86% had the right sign. So rev-vdW-DF2 missed our pass mark (0.2 eV and 25%, with differences under 50% off and 85% right in sign). RPBE met it. Trends between faces are barely tested. No measured case had a halogen, a precursor or a large ligand, or was on Mo or a silicide.", "In all 26 whole reactions that were checked against tabulated enthalpies (of metal halides, carbonyls and RuO₄), all four methods put the way from the gaseous precursor to the film too far uphill, by a mean 1.6 to 1.9 eV a molecule (47% to 57% of the mean size). Their spread doesn't show this error, and how it's shared among the steps is unknown.", "A random 162 steps were searched again on PET-MAD alone, about three times as hard and from another seed. In rev-vdW-DF2 its top was over 0.1 eV lower (about 14% of a typical barrier) in 24, and that much higher in 11. Only 10 of the lower ones were converged saddles that lead to the products, and those were at most 0.5 eV lower.", "As a test of the program alone, VASP made r²SCAN+rVV10 single points on the same structures for 1099 steps of smaller fragments without spin. Its barriers differed from our DFT code's by a mean 0.004 eV (0.6% of their mean size), and by at most 0.03."], "outcome": "The top is a saddle that was converged on DFT's forces, with a negative curvature along its mode. DFT relaxations from its two sides gave the structures before and after it. Those could stop at 0.05 eV/Å, so either may be a shelf and no true minimum.", "top_above_the_reactants_eV": {"rev-vdW-DF2": 0.39, "r²SCAN+rVV10": 0.38, "optB88-vdW": 0.39, "RPBE": 0.32, "range": "0.07 eV, 19% of their mean size (0.01 eV without RPBE)"}, "top_above_the_free_molecule_eV": {"rev-vdW-DF2": -1.63, "r²SCAN+rVV10": -1.96, "optB88-vdW": -1.7, "RPBE": 0.98, "range": "2.94 eV, 188% of their mean size (0.33 eV without RPBE)", "signs": "differ, but only by RPBE's"}, "reaction_energy_eV": {"rev-vdW-DF2": -0.39, "r²SCAN+rVV10": -0.34, "optB88-vdW": -0.36, "RPBE": -0.91, "range": "0.57 eV, 114% of their mean size (0.05 eV without RPBE)", "signs": "agree"}, "rates": {"about": "By transition-state theory, at kT/h over the highest in free energy of the top and the two sides, with no tunnelling, diffusion or count of equivalent paths. Where two fragments meet, a constant is per site, and is to be multiplied by both coverages. The adsorbate's atoms vibrate harmonically on a rigid slab, with imaginary modes and those under 50 cm⁻¹ raised to that, which understates the entropy of what is loosely bound.", "°C": [200, 300, 400], "forward": {"rev-vdW-DF2_zero_point_change_to_the_top_eV": -0.02, "rev-vdW-DF2_prefactor_over_the_top_at_300_°C_per_s": "2.7e+13", "log10_rate_constant_per_s": {"rev-vdW-DF2": [9.5, 10.2, 10.7], "r²SCAN+rVV10": [9.5, 10.3, 10.8], "optB88-vdW": [9.5, 10.2, 10.7], "RPBE": [10.2, 10.8, 11.3], "range": [0.7, 0.6, 0.6], "range_without_RPBE": [0.0, 0.1, 0.1]}}, "backward": {"rev-vdW-DF2_zero_point_change_to_the_top_eV": 0.01, "rev-vdW-DF2_prefactor_over_the_top_at_300_°C_per_s": "4.4e+11", "log10_rate_constant_per_s": {"rev-vdW-DF2": [3.3, 4.7, 5.7], "r²SCAN+rVV10": [3.9, 5.2, 6.2], "optB88-vdW": [3.6, 5.0, 6.0], "RPBE": [-1.5, 0.7, 2.4], "range": [5.4, 4.5, 3.8], "range_without_RPBE": [0.6, 0.5, 0.5]}}, "from_the_gas": {"about": "Of an ideal gas that is trapped at every collision, and then either leaves or takes this step, on 15 sites a nm².", "collisions_per_site_and_s_at_10_Pa": [5400.0, 4900.0, 4500.0], "log10_chance_per_collision": {"rev-vdW-DF2": [0.0, 0.0, 0.0], "r²SCAN+rVV10": [0.0, 0.0, 0.0], "optB88-vdW": [0.0, 0.0, 0.0], "RPBE": [-18.5, -16.7, -15.3], "range": [18.5, 16.7, 15.3], "range_without_RPBE": [0.0, 0.0, 0.0]}}}, "in_rev-vdW-DF2": {"apart": {"Al(CH3CH(CH2)CH3)2(Me-amd)*": "Al to 1 Al and 2 Rh; H to 1 Rh; N to 1 Rh; N to 1 Al", "Al(CH3CH(CH2)CH3)(Me-amd)*": "Al to 1 Al and 1 Rh; N to 1 Al", "CH3CH(CH2)CH3*": "C to 1 Rh"}, "along_the_path": {"before": {"eV_against_the_top_on_the_structures_mesh": -0.39, "parting_Al1–C15_Å": 2.06, "bonded": "Al to 1 Al and 2 Rh; H to 1 Rh; N to 1 Rh; N to 1 Al"}, "top": {"eV_against_the_top_on_the_structures_mesh": 0.0, "parting_Al1–C15_Å": 2.9, "bonded": "Al to 2 Al and 2 Rh; C to 1 Al; H to 1 Rh; N to 1 Rh; N to 1 Al"}, "after": {"eV_against_the_top_on_the_structures_mesh": -0.46, "parting_Al1–C15_Å": 4.42, "bonded": "Al to 1 Al and 1 Rh; C to 1 Rh; N to 1 Al"}}, "at_the_top": {"bonds_to_the_slab_Å": {"Al1–Rh(s)": [2.42, 2.99], "Al1–Al(s)": [2.89, 2.9], "C15–Al(s)": [2.11], "H19–Rh(s)": [1.97], "N32–Rh(s)": [2.46], "N38–Al(s)": [2.09]}, "own_bonds_Å": {"Al1–C2": 2.0, "C2–C5": 1.54, "C5–C7": 1.53, "C5–C11": 1.53, "C15–C18": 1.54, "C18–H19": 1.14, "C18–C20": 1.52, "C18–C24": 1.53, "Al1–N32": 2.02, "C28–N32": 1.47, "Al1–C33": 2.53, "N32–C33": 1.35, "C33–C34": 1.49, "Al1–N38": 2.36, "C33–N38": 1.34, "N38–C39": 1.47}, "bader_charge_e": -0.18, "bader_charges_e": {"Al1": 2.1, "C2": -0.64, "C5": 0.08, "C7": 0.01, "C11": 0.03, "C15": -0.62, "C18": 0.07, "C20": 0.02, "C24": 0.02, "C28": 0.32, "N32": -1.28, "C33": 0.94, "C34": 0.01, "N38": -1.39, "C39": 0.31}, "work_function_eV": {"clean": 5.02, "with_it": 4.06}, "d_band_centre_of_the_bonded_atoms_when_clean_eV": -1.62, "largest_move_of_a_slab_atom_Å": 0.36, "wavenumbers_cm-1": "91i 38 43 58 68 75 84 88 90 97 102 115 131 142 151 159 178 196 211 231 239 244 251 268 279 289 302 315 317 357 367 370 377 388 399 421 509 521 529 540 579 629 647 794 802 804 869 894 927 930 931 937 940 988 996 998 1020 1033 1042 1082 1093 1107 1110 1129 1133 1138 1150 1152 1157 1180 1230 1252 1297 1302 1337 1339 1340 1352 1358 1360 1373 1379 1389 1400 1402 1417 1420 1424 1425 1426 1431 1433 1438 1443 1444 1446 1448 1449 1473 2409 2836 2846 2877 2883 2891 2894 2900 2914 2919 2923 2941 2954 2957 2958 2973 2977 2981 2983 2985 2986 2989 2992 2996 3004 3056 3056", "structure_Å": "Al1 0.00 0.00 2.10; C2 -0.58 -0.69 3.88; H3 0.35 -0.67 4.49; H4 -1.28 -0.01 4.39; C5 -1.16 -2.11 3.86; H6 -0.66 -2.71 3.08; C7 -2.66 -2.10 3.52; H8 -2.84 -1.65 2.53; H9 -3.22 -1.52 4.27; H10 -3.07 -3.12 3.50; C11 -0.94 -2.83 5.20; H12 -1.34 -3.86 5.18; H13 -1.44 -2.29 6.02; H14 0.13 -2.89 5.45; C15 -1.14 2.65 2.38; H16 -0.67 2.09 3.21; H17 -0.62 3.62 2.38; C18 -2.62 2.89 2.73; H19 -3.21 3.09 1.77; C20 -3.30 1.69 3.37; H21 -2.91 1.53 4.39; H22 -3.14 0.77 2.80; H23 -4.39 1.85 3.45; C24 -2.82 4.15 3.57; H25 -2.30 4.04 4.54; H26 -2.40 5.04 3.06; H27 -3.88 4.35 3.77; C28 2.14 2.21 3.02; H29 2.11 2.12 4.12; H30 1.44 2.99 2.71; H31 3.15 2.53 2.70; N32 1.77 0.94 2.38; C33 2.45 -0.17 2.74; C34 3.59 -0.13 3.70; H35 3.23 -0.02 4.73; H36 4.19 -1.04 3.62; H37 4.23 0.74 3.48; N38 1.97 -1.30 2.21; C39 2.28 -2.57 2.88; H40 3.34 -2.85 2.76; H41 2.02 -2.53 3.95; H42 1.68 -3.37 2.40; Al(s) 1.64 -1.39 0.15; Al(s) -0.88 2.12 0.35; Rh(s) 1.63 1.26 -0.06; Rh(s) -0.80 -0.45 -0.14; Rh(s) -3.30 3.02 -0.19"}}, "notes": ["Whatever has over nine atoms other than H is in a wider cell than the rest. Each energy is taken against its own cell's clean slab.", "In RPBE the reactant lies above the free molecule at this structure, so that method's rates here mean little.", "No barrier was sought between the gas and its adsorbed state."], "run_times": ["a search for a fragment's poses with the learned potential PET-MAD (154 atoms): 1,745 s on 16 vCPUs (Intel Xeon).", "a search for a step's saddles with the learned potential PET-MAD (154 atoms): 2,856 s on 16 vCPUs (Intel Xeon).", "rev-vdW-DF2 search for a saddle and its ends in our DFT code, with the learned potential PET-MAD choosing the steps (154 atoms): 2,980 s on 16 vCPUs (Intel Xeon).", "rev-vdW-DF2 relaxation of a slab in our DFT code (112 atoms): 67 s on 16 vCPUs (AMD EPYC).", "rev-vdW-DF2 single point on a slab in our DFT code, with a search for lower electronic states, 3 runs (112 to 154 atoms): 45 to 396 s each on 16 vCPUs (AMD EPYC).", "r²SCAN+rVV10 single point on a slab in our DFT code, with a search for lower electronic states, 2 runs (112 to 154 atoms): 139 to 442 s each on 16 vCPUs (AMD EPYC, Intel Xeon).", "optB88-vdW single point on a slab in our DFT code, with a search for lower electronic states, 2 runs (112 to 154 atoms): 38 to 59 s each on 16 vCPUs (AMD EPYC).", "RPBE single point on a slab in our DFT code, with a search for lower electronic states, 2 runs (112 to 154 atoms): 48 to 65 s each on 16 vCPUs (AMD EPYC, Intel Xeon).", "searches for saddles and their ends with a learned potential, and not DFT (154 atoms): 25 s on one shared H100.", "rev-vdW-DF2 force constants of an adsorbate by finite differences in our DFT code, 7 runs (154 atoms): 1,000 to 4,343 s each on 16 vCPUs (AMD EPYC, Intel Xeon)."]}